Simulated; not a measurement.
{"property": "core-level binding energies and their shifts (XPS)", "surface": "Si(100)-(2×1), with one H on each dimer atom", "species": "Cl (chlorine atom), adsorbed whole. It is bonded to 1 Si of the surface. Within the slab 1 Si–Si bond opened.", "structure_from": "r²SCAN+rVV10 in our DFT code relaxed it, after a search with a learned potential. It's the lowest structure found in which the adsorbate stays whole, and its reactions, which may lead lower, weren't searched for. In that functional it lies at -2.06 eV from the clean slab and the free adsorbate.", "series": ["Core levels after adsorption of single atoms on Si(100)-(2×1), with one H on each dimer atom, changing the element", "Core levels after adsorption of Cl on H-ended (100) faces, changing the semiconductor", "Core levels after adsorption of Cl on H-ended Si, changing the face", "Core levels after adsorption of Cl on the metals, nitrides and oxides that meet in selective deposition, changing the surface", "Core levels after adsorption of Cl on Si(100), changing how the surface is ended"], "slab": "The slab was cut from the bulk crystal, with 7 atomic layers and an H-capped back. The lowest 2 layers and their H are held. Here its cell has 56 Si, 24 H and Cl in all, on 1.18 nm², which makes 0.85 of the added species per nm². This is the flat monohydride, whereas a wafer that was last cleaned in HF is rougher and richer in H.", "definition": "A binding energy is the energy that takes one electron out of that atom's core shell, with the other electrons relaxed and the nuclei held, as in the main line of an X-ray photoelectron spectrum (XPS). It counts from the clean face's vacuum level, with the substrate's own lines held where they are on the clean face, as spectra are aligned in practice. A measured spectrum counts from the sample's Fermi level, and so lies several eV lower, so it's the distances between the lines here, the substrate's included, that compare with one. A shift is this line less the other, so that a positive one is a higher binding energy. Its initial-state part is the change in the depth of the shell's Kohn–Sham level without a hole, and its final-state part is the rest, which is negative where the hole is better screened. Satellites, multiplets and vibrations are left out.", "method": "Plane-wave PAW DFT in VASP 6.6.1, in r²SCAN, HSE06 and PBEsol, all on that one structure, with a cutoff of 450 eV, real-space projectors, Gaussian smearing of 0.05 eV, a shifted 2×2 mesh, and the Coulomb kernel cut off across the vacuum. The PAW files are Si_GW, H and Cl_GW. Each energy is the difference of two self-consistent total energies, with and without the hole (ΔSCF). The hole is spherical and has no spin, and the rest of the core is frozen. The runs are spin-polarised, with the total moment held at 1 μB. The electron leaves the slab. Our own classical correction turns the thin slab, with a hole in every cell, into a thick solid with one hole. It treats the hole as a charge in a layered dielectric (after Komsa and Pasquarello, Phys. Rev. Lett. 110, 095505, 2013), whose permittivity is the slab's own answer to a field in r²SCAN. With a hole the bands' fillings are held, with few or no empty bands, so VASP's warnings of too few bands and of their order are expected. The energy is minimised until a step gains under 3 meV, or for at most 21 steps (twice, if those still gain over 30), in PBEsol from the ground state's orbitals, and then in each other functional from the last one's. That aims at the state which grows out of the ground state, though where the hole pulls an empty level down, electrons can drift into it. HSE06 took one point of that mesh, plus r²SCAN's change from there to the whole mesh. Charges are Bader's, from critic2, and count the hole's own. They're only a rough guide to a shift, since a hole makes its atom's basin swell, and the border between two atoms of one element moves easily. So a species' gain of Bader electrons overstates what the hole draws from the slab, most of all where its atom is bonded to the surface. A bond here is a distance within about 0.4 Å of the sum of two covalent radii.", "scale": "The calculation gives only differences, so each functional is made to match one measured line of each element, which no shift depends on: Cl 2p3/2 at 207.39 eV in HCl gas (as given by Beach, 1985); Si 2p3/2 at 107.1 eV in SiH4 gas (our estimate from the 107.3 eV that Ozaki et al., 2016 give for Si 2p, which we take for the doublet's centre).", "known_errors": "Our lab check was on bare and ended faces of Si, Ge, diamond and SiC, small organic molecules on Si and Ge, and bare III–V faces. r²SCAN missed 31 measured shifts between two lines of one element in one sample by 0.12 eV on average, or 25% of their mean size (HSE06 by 0.12 eV and PBEsol by 0.14 eV), and by 0.6 at most, and had the right sign in 24 of the 25 of 0.2 eV or more. It missed 6 distances between lines of unlike elements by 0.17 eV on average, or 0.06% (HSE06 by 0.16 eV and PBEsol by 0.24 eV), and by 0.3 at most. In a change of those from one species or surface to another it missed by 0.23 eV, or 25% of the changes' mean size. That met our own marks. It had no case like this one, with such a species on this sort of substrate, so these values' errors may be larger. On the molecules by which we chose the PAW files, r²SCAN's shifts differed on average from those of all-electron PySCF, whose whole core relaxes, by 0.09 eV for Cl (3%; 7 molecules; 0.03 eV in the final-state part alone) and 0.18 eV for Si (7%; 6 molecules; 0.11 eV in the final-state part alone). In tests on a few insulators and semiconductors, a line moved by 0.03 eV on average and 0.16 at most with the holes twice as far apart, at the same coverage (21 holes, in PBEsol); by 0.03 eV on average and 0.10 at most with a thicker slab (9 holes, in PBEsol); by 0.01 eV on average and 0.08 at most with a finer k-mesh (15 holes, in PBEsol); by 0.03 eV on average and 0.13 at most with a cutoff of 600 eV and exact projectors (9 holes, in r²SCAN). No shift of a surface species from a free molecule was checked against measurements, and such a one also has the error of the face's vacuum level. The lines are for this coverage, and include the field of the species in the other cells. In three PBEsol tests outside metals, a quarter of the coverage moved a line by 0.14 to 0.37 eV, or 14 to 27% of the species' change to the vacuum level. A line also depends on its structure: bonds 0.02 Å shorter moved one molecule's Hf 4f by 0.22 eV.", "substrate": {"about": "Its own lines are of a hole on one atom near the clean slab's middle, which is only 4 Å under its outermost atoms, moved by their initial-state shifts to the mean of that element's atoms there.", "binding_energy_eV": {"Si 2p3/2": {"r²SCAN": 103.85, "HSE06": 103.91, "PBEsol": 103.99}}, "standard_deviation_of_those_atoms'_levels_in_r²SCAN_eV": {"Si": 0.17}, "electronic_permittivity_in_the_slab's_middle_in_r²SCAN": 11.4, "change_of_the_vacuum_level_from_the_clean_face's_in_r²SCAN_eV": 0.16}, "lines": [{"line": "Cl 2p3/2", "atom": "Cl1", "which_is": "Cl, bonded to Si of the surface", "atoms_like_it_with_itself": 1, "bond_lengths_ang": {"surface Si": [2.08]}, "height_over_the_clean_face's_outermost_heavy_atom_ang": 1.9, "binding_energy_eV": {"r²SCAN": 203.97, "HSE06": 203.92, "PBEsol": 203.92}, "shifts": [{"from": "free HCl's Cl bonded to H", "eV": {"r²SCAN": -3.42, "HSE06": -3.47, "PBEsol": -3.47}, "initial-state_part_in_r²SCAN_eV": -0.26, "final-state_part_in_r²SCAN_eV": -3.16}], "in_r²SCAN": {"bader_charge_without_and_with_the_hole_e": [-0.77, -0.03], "species'_gain_of_bader_electrons_with_the_hole": 0.27, "correction_for_the_hole's_images_already_included_eV": 2.6}}, {"line": "Si 2p3/2", "atom": "Si2", "which_is": "surface Si bonded to H and 2 Si, and to Cl of the species", "atoms_like_it_with_itself": 1, "bond_lengths_ang": {"H": [1.49], "Si": [2.35, 2.35], "species Cl": [2.08]}, "height_over_the_clean_face's_outermost_heavy_atom_ang": 0.1, "binding_energy_eV": {"r²SCAN": 105.08, "HSE06": 105.13, "PBEsol": 105.06}, "shifts": [{"from": "the substrate's own line", "eV": {"r²SCAN": 1.23, "HSE06": 1.22, "PBEsol": 1.07}, "initial-state_part_in_r²SCAN_eV": 0.75, "final-state_part_in_r²SCAN_eV": 0.48}], "in_r²SCAN": {"bader_charge_without_and_with_the_hole_e": [1.19, 0.16], "correction_for_the_hole's_images_already_included_eV": 2.36}}, {"line": "Si 2p3/2", "atom": "Si3", "which_is": "surface Si bonded to H and 2 Si", "atoms_like_it_with_itself": 1, "bond_lengths_ang": {"H": [1.49], "Si": [2.31, 2.31]}, "height_over_the_clean_face's_outermost_heavy_atom_ang": 0.0, "binding_energy_eV": {"r²SCAN": 104.05, "HSE06": 104.09, "PBEsol": 104.04}, "shifts": [{"from": "the substrate's own line", "eV": {"r²SCAN": 0.2, "HSE06": 0.18, "PBEsol": 0.05}, "initial-state_part_in_r²SCAN_eV": 0.0, "final-state_part_in_r²SCAN_eV": 0.2}], "in_r²SCAN": {"bader_charge_without_and_with_the_hole_e": [0.57, -0.48], "moment_without_and_with_the_hole_muB": [0.26, 0.23], "correction_for_the_hole's_images_already_included_eV": 2.25}}], "agreement_of_the_functionals": {"shifts_whose_sign_they_agree_on": 2, "shifts_whose_sign_they_disagree_on": 0, "other_shifts_within_0.1_eV_of_zero_in_one_or_more": 1, "their_mean_span": "0.12 eV, or 8% of the shifts' mean size"}, "clean_face's_top_atoms'_binding_energies_in_r²SCAN_eV": ["Si bonded to H and 3 Si, 0.0 Å deep: 104.12", "Si bonded to 4 Si, 1.2 Å deep: 103.87"], "structure": {"about": "In Å, with z along the outward normal. The atoms with lines are numbered, and the rest of the species and the slab's nearest atoms follow.", "cell_ang": [[10.872, 0.0, 0.0], [0.0, 10.872, 0.0], [0.0, 0.0, 21.0]], "atoms": ["Cl1 0.00 0.00 0.00", "Si2 0.75 -0.75 -1.80", "Si3 -2.02 2.02 -1.85", "H -2.60 2.60 -0.61", "H 1.76 -1.76 -1.35", "Si -0.70 3.45 -3.10", "Si -3.45 0.70 -3.10", "Si -0.82 -1.93 -3.09", "Si 1.93 0.82 -3.09"]}, "run_times": ["the ground state of a slab in VASP, in PBEsol and then r²SCAN, with its answer to a field (81 atoms): 620 s on 16 vCPUs (Intel Xeon).", "the ground state of a slab in VASP, in PBEsol and then r²SCAN and then HSE06 (81 atoms): 671 s on 16 vCPUs (Intel Xeon).", "a core hole of a slab in VASP, in PBEsol and then r²SCAN, 3 runs (81 atoms): 334 to 377 s each on 16 vCPUs (AMD EPYC, Intel Xeon).", "a core hole of a slab in VASP, in PBEsol and then r²SCAN and then HSE06, 2 runs (81 atoms): 488 to 559 s each on 16 vCPUs (AMD EPYC, Intel Xeon).", "a ground state or a core hole in VASP, with no result as it stopped with an error, 2 runs: 268 to 289 s each on 16 vCPUs (Intel Xeon).", "a core hole of a slab in VASP, in PBEsol and then r²SCAN and then HSE06 (81 atoms): 683 s on 32 vCPUs (AMD EPYC)."]}